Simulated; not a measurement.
{"formula": "Ca2MnAlO5", "space_group": "Ima2", "property": "vacancy", "of": {"defect": "Ca vacancy", "charge": 0}, "method": {"name": "r²SCAN+U (U = 1.7 eV on Mn) supercell, relaxed in a fixed cell", "program": "dft", "known_error": ""}, "notes": ["It is in a ferromagnetic supercell of 90 atoms that repeats every 11.2 Å.", "No start put an electron or a hole on a chosen atom, so a lower state in which one is trapped may have been missed.", "In the compound the chemical potential of Ca is at most its element's, and wherever it is lower, the vacancy costs less by as much.", "The remaining notes are on the crystal's structure and ground state.", "r²SCAN+U can choose the wrong magnetic order, or give one to a crystal that really has none."], "caution": "The crystal's structure or ground state is in some doubt; see the notes after the results.", "structure": {"cell": {"a": 14.712, "b": 5.544, "c": 5.279}, "sites": [["Ca", "8c", 0.111, 0.0291, 0], ["Mn", "4a", 0, 0, 0.4901], ["Al", "4b", 0.25, 0.5733, 0.0306], ["O", "4b", 0.25, 0.6441, 0.3641], ["O", "8c", 0.0135, 0.7465, 0.2417], ["O", "8c", 0.148, 0.0709, 0.4602]], "relaxed_in": "r²SCAN+U (U = 1.7 eV on Mn)", "starting_structure": "a measured one from the Crystallography Open Database"}, "values": {"formation_energy_with_its_atom_put_in_its_element_eV": 6.54, "the_same_with_no_atom_moved_eV": 8.52, "element_as": "fcc Ca (space group Fm-3m)", "change_of_net_moment_muB": -2.0}, "ground_state": {"method": "r²SCAN+U", "program": "dft", "energy_above_hull_meV_per_atom": 3, "magnetic_order": "ferromagnetic", "kind_of_order_is_decided_in_this_method": false}, "notes_on_the_results": {"notes": ["Relaxing moves the nearest atoms: 7 O by 0.05 to 0.33 Å outwards. The only distance that shortens by 0.4 Å or more, to under 3.6 Å, is Ca–O, from 2.91 to 2.50 Å.", "A learned potential (PET-OMat) gave DFT its first guess, and found no other low minimum by pushing the atoms around this vacancy. From the undistorted crystal, DFT reached the same energy.", "The remaining notes are on the crystal's structure and ground state.", "The gap depends on the magnetic order: on the k-points of the final runs in r²SCAN+U, an order with opposed spins at +4.6 meV per Mn has a gap of about 1.3 eV, where the given order has none.", "The crystal comes out as a metal with its U, which suits insulators: a U favours moments, and an order of charges or orbitals that would open a gap can be missed."]}, "run_times": {"this_property": ["The learned potential PET-OMat, relaxations of a supercell with a vacancy (89 atoms, 1 defect position): 75 s on 16 vCPUs (AMD EPYC).", "r²SCAN+U relaxation in a fixed cell, 3 runs (16 k-points, spin-polarised): from 3.4 min (90 atoms, 7 steps) to 6.4 min (89 atoms, 14 steps) on 16 vCPUs (AMD EPYC), summing to 15 min.", "r²SCAN+U single point, 2 runs (spin-polarised): 74 s (18 atoms, 640 k-points) and 1.7 min (89 atoms, 16 k-points) on 16 vCPUs (AMD EPYC).", "r²SCAN+U single point (18 atoms, 80 k-points, spin-polarised): 40 s on 4 vCPUs (AMD EPYC).", "r²SCAN+U single point (89 atoms, 128 k-points, spin-polarised): 6.7 min on 32 vCPUs (AMD EPYC).", "Together these used 8.8 vCPU-hours.", "Its runs, timed or not, include those on the perfect crystal, but not any shared ones behind its element's energy."]}}